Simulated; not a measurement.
{"series": "S in place of the X (X is the site's own atom), at the dangling bond that H131 leaves in a stack of nitrided SiO₂ on Si(110), and in stacks of the same bonding, by the channel's share of Ge", "what_changes": "the channel's share of Ge", "about": "These values are gathered from the members' own records, and the series may have further members that aren't given here. A pair of members is compared in the methods that have both. The methods disagree on it if two put it in opposite orders, each by more than any stated margin, and it's otherwise too close to tell if one is within that margin. Signs are counted likewise. A percentage is null where the mean size is within the margin. Agreement between methods doesn't show that they're right.", "quantities": [{"quantity": "the energy that passivation takes up, in eV, with atoms exchanged with their elements and the Fermi level at mid-gap in the material that each member names", "methods_and_checks": ["Plane-wave PAW DFT, with waves that fade out about a cutoff of 510 eV and end at 561, the one k-point (¼, ¼, ¼) and 0.01 eV of Gaussian smearing. The meta-GGA r²SCAN and the screened hybrid HSE06 each relaxed all the atoms, at a fixed lattice. The learned potential PET-MAD proposed the forms. Each defect is in its lowest held charge, and a group such as OH is whole unless a note says otherwise. A layer's band edges are calculated apart, in the same functional on a k-mesh, and lined up by the potential at its inner atoms. They are the bulk material's, and lack a thin layer's confinement, though a monolayer's are those of the lone sheet. A crystal's have r²SCAN's shift from spin–orbit coupling, which nothing else has, and a glass's lie in the tails of its bands. Against 10 measured activation energies of H₂'s reaction with dangling bonds and of the H's loss, with zero-point terms, HSE06 was 0.35 eV off on average (16% of their size). That missed our marks, but beat predicting no change between like cases. The others' mean misses were: HISS 0.36 eV (17%), r²SCAN 0.39 eV (18%). At the Si and Ge of a channel, its barriers counted from H₂ in the gas were on average 0.33 eV too low (21%), and its energies to free an H atom 0.48 eV too high (18%). Some of the measured barriers count from H₂ dissolved in the oxide, which could move that first error by 0.1 eV (6%) either way. Those are all in Si, SiGe, SiC or SiO₂, and no other material's, passivant's or step's energy was checked. r²SCAN's anharmonic X–H stretches were on average 2.6% from 12 measured ones, some of them on free surfaces. That failed our check, as it did no better between like cases than predicting no change. Against 10 measured levels of dangling bonds at Si and SiC under SiO₂, HSE06 was 0.58 eV off on average (28% of the gap). That failed our check, as it did no better between like cases than predicting no change. On Si its +1/0 levels were on average 0.31 eV too low (28%), and its 0/−1 levels 0.13 eV too high (12%). On SiC those of a C adatom over a second-layer C, which may not be the measured centre, were 2.01 eV too high (62%). Against 46 measured levels of main-group defects in bulk crystals, placed in the middle of such stacks' channels, HSE06 gave a value for 43, and was 0.13 eV off on average (7% of the gap). That missed our marks, but beat predicting no change between like cases. Against 24 measured levels of transition metals placed likewise, HSE06 was 0.18 eV off on average (13% of the gap). That passed our check. Against 9 measured levels in insulators, which are less surely assigned, HSE06 gave a value for 7, and was 0.54 eV off on average (8% of the insulator's calculated gap), mostly too low. That missed our marks, but beat predicting no change between like cases. Against 36 measured valence offsets at insulators, HSE06 was 0.73 eV off on average (36% of their size), mostly too low. That missed our marks, but beat predicting no change between like cases. HSE06's isotropic hyperfine couplings were a median of 22% from 9 measured ones. That missed our marks, but beat predicting no change between like cases."], "members": [{"member": "0%: a dangling bond on N, backed by two Si, with Si", "note": "At mid-gap HSE06 has the charge +1 when bare, and 0 with the passivant. Bare: In HSE06's charge +1 and 0 every held start rebonded, so that the defect left the site at which it was made, or spread into the glass. A level to a charge that stayed includes that rearrangement, which needn't be undone when the carrier returns.", "HSE06": 0.1, "HISS": 0.08, "r²SCAN": 0.27}, {"member": "25%: a dangling bond on N, backed by two Si, with Si₀.₇₅Ge₀.₂₅", "note": "Bare: In HSE06's charge +1 and 0 every held start rebonded, so that the defect left the site at which it was made, or spread into the glass. A level to a charge that stayed includes that rearrangement, which needn't be undone when the carrier returns.", "HSE06": 0.05, "HISS": 0.03, "r²SCAN": 0.24}], "agreement": {"margin": 0.05, "all methods": {"on_each_member's_sign": {"agree": 1, "disagree": 0, "too_close_to_tell": 1}, "on_each_pair's_order": {"agree": 0, "disagree": 0, "too_close_to_tell": 1}}, "HISS against HSE06": {"on_each_member's_sign": {"agree": 1, "disagree": 0, "too_close_to_tell": 1}, "on_each_pair's_order": {"agree": 0, "disagree": 0, "too_close_to_tell": 1}, "mean_difference": -0.02, "mean_absolute_difference_as_percent_of_the_mean_size": 26.7, "mean_absolute_difference_in_changes_between_members_as_percent_of_their_mean_size": null}, "r²SCAN against HSE06": {"on_each_member's_sign": {"agree": 1, "disagree": 0, "too_close_to_tell": 1}, "on_each_pair's_order": {"agree": 0, "disagree": 0, "too_close_to_tell": 1}, "mean_difference": 0.18, "mean_absolute_difference_as_percent_of_the_mean_size": 240.0, "mean_absolute_difference_in_changes_between_members_as_percent_of_their_mean_size": null}}}]}